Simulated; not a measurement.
{"material": "amorphous Si₇₀B₁₈K₁₂ oxide", "family": "silicate glasses and oxynitrides", "design": {"base": "Si", "second": "B", "second_percent": 18, "third": "K", "third_percent": 12, "fourth": null, "fourth_percent": 0, "nitrogen": 0}, "nominal_atomic_percent": {"B": 6.59, "K": 4.4, "O": 63.37, "Si": 25.64}, "method": "One cell of this glass, which learned potentials quenched from the melt and DFT then relaxed. One cell's values scatter about the glass's. Springs kept the hot anions from pairing. So fast a quench leaves more disorder than a real glass has, and the composition may really crystallise or unmix. VASP then calculated the cells in r²SCAN+rVV10 at one k-point, without spin. A cell counts as relaxed if no force is over 0.15 eV/Å. A learned potential proposes how the ions follow a strain or a field, and directions in which it slides are pinned. That can leave one cell's modulus a fifth too high. The moduli are Voigt's averages, an upper bound. Neighbours are counted within 1.32 times the cation's usual distance to its three nearest anions, and their means are over the cations. The mean bond length averages each kind of bond's median. The formation energy is from the elements' crystals and molecules, whose runs had their own cutoff and k-meshes, with no correction. The electrons' responses are plain r²SCAN's. The spectrum is of independent electrons on a finer mesh, with the empty bands raised by HSE06's shift. Tauc's line is fitted where α is 30,000 to 200,000 per cm, and no gap is given where it ends well below the cells' lowest transitions. The index is at 633 nm, from ε∞ in a finite field, with that spectrum's dispersion.", "check_against_measurements": {"summary": "Against measurements on dense films and bulk glasses of oxides and oxynitrides, this method's mean error, and its root-mean-square error in a change, were: density 1% low and 5% (45 cases); Young's modulus 18% low and 21% (29 cases); index 1% high and 3% (34 cases); dielectric constant κ 3% low and 37% (76 cases); Tauc gap 13% low and 23% (31 cases, and 1 with no value). Over amorphous materials of all sorts, they were 1% high and 2% for 50 bond lengths, and 1% high and 13% for 53 coordination numbers. No formation energy or thermal conductivity was compared.", "properties": {"density": {"bar": "met", "least_change_taken_as_resolved": "12%"}, "Young's modulus": {"bar": "missed, with an error in a change of 21% (23% among films), against a bar of 11% and 64% for predicting no change", "least_change_taken_as_resolved": "26%"}, "refractive index": {"bar": "missed, with an error in a change of 4.1% among films, against a bar of 3.5% and 19% for predicting no change", "least_change_taken_as_resolved": "7%"}, "dielectric constant κ": {"bar": "missed, with an error in a change of 37% (45% among films), against a bar of 15% and 90% for predicting no change", "least_change_taken_as_resolved": "57%"}, "Tauc gap": {"bar": "missed, with an error in a change of 23%, against a bar of 9% and 39% for predicting no change", "least_change_taken_as_resolved": "26%"}, "mean bond length": {"bar": "missed, with an error in a change of 2.7% among films, against a bar of 2% and 22% for predicting no change", "least_change_taken_as_resolved": "4%"}, "mean coordination number": {"bar": "missed, with an error in a change of 13% (15% among films), against a bar of 10% and 69% for predicting no change", "least_change_taken_as_resolved": "17%"}}}, "atoms_in_the_cell": {"B": 7, "K": 3, "O": 62, "Si": 25}, "density_g_per_cm3": 2.044, "youngs_modulus_gpa": 44.543, "mean_coordination": 4.029, "mean_bond_length_angstrom": 1.771, "formation_energy_ev_per_atom": -2.864, "bulk_modulus_gpa": 27.773, "shear_modulus_gpa": 18.067, "failures": [], "structure_from_the_learned_potential": {"cubic_cell_side_angstrom": 11.506, "positions_angstrom": {"B": [[1.312, 1.109, 4.795], [0.896, 5.463, 2.983], [6.562, 10.685, 5.661], [9.491, 9.665, 2.547], [0.351, 3.575, 9.955], [6.034, 6.325, 3.943], [8.23, 10.739, 7.47]], "K": [[10.513, 3.958, 1.401], [3.845, 9.733, 4.775], [4.855, 1.751, 7.325]], "O": [[0.53, 0.002, 4.961], [2.013, 6.378, 10.751], [1.721, 8.846, 9.95], [1.51, 6.401, 7.884], [0.831, 4.164, 3.618], [4.13, 5.298, 9.601], [6.657, 9.592, 10.874], [7.838, 10.949, 6.201], [6.546, 7.251, 0.613], [7.064, 7.479, 9.459], [9.559, 10.802, 7.779], [8.311, 9.047, 2.815], [3.048, 4.363, 7.346], [10.28, 9.822, 10.186], [8.898, 8.377, 5.369], [3.124, 3.916, 0.019], [10.139, 10.269, 3.593], [2.386, 1.091, 3.924], [0.89, 2.792, 10.937], [10.07, 9.668, 1.32], [1.098, 3.893, 8.863], [1.205, 5.595, 1.746], [5.248, 6.318, 2.841], [6.562, 9.55, 4.779], [11.391, 7.801, 11.493], [4.193, 6.256, 0.544], [1.003, 9.106, 4.006], [9.422, 1.972, 0.573], [9.333, 7.551, 7.873], [9.614, 5.863, 5.898], [5.47, 11.348, 5.88], [7.29, 10.426, 8.436], [8.453, 5.338, 9.137], [5.702, 5.513, 4.997], [0.408, 6.495, 3.838], [3.285, 10.774, 2.275], [0.641, 4.619, 6.273], [2.325, 1.681, 1.35], [0.777, 11.244, 2.386], [10.187, 3.483, 5.004], [3.807, 10.43, 11.344], [2.227, 8.596, 0.926], [4.021, 6.819, 7.425], [7.92, 0.341, 10.593], [0.531, 10.719, 8.486], [3.077, 10.939, 8.902], [8.438, 2.706, 9.647], [7.138, 7.099, 4.003], [1.019, 2.244, 5.465], [10.337, 0.898, 9.735], [7.711, 4.092, 5.965], [3.268, 1.483, 10.484], [7.166, 6.483, 7.058], [4.653, 8.64, 1.733], [8.827, 7.957, 11.273], [2.333, 8.96, 7.456], [11.313, 7.869, 6.032], [5.437, 0.198, 9.76], [10.596, 4.076, 10.078], [2.303, 7.371, 5.479], [5.55, 4.554, 7.445], [9.764, 3.75, 7.57]], "Si": [[3.475, 9.592, 1.167], [1.464, 7.839, 11.205], [3.89, 0.015, 10.17], [6.852, 10.896, 9.916], [7.262, 8.095, 10.95], [1.498, 4.795, 7.602], [10.155, 8.838, 11.441], [2.213, 0.489, 2.418], [3.308, 5.439, 11.014], [9.066, 1.507, 10.652], [9.284, 3.95, 9.107], [7.738, 8.577, 4.273], [4.215, 5.294, 8.0], [6.561, 5.178, 6.328], [9.784, 7.419, 6.301], [2.407, 2.477, 11.444], [0.845, 7.681, 4.787], [0.211, 10.499, 3.72], [8.028, 6.726, 8.421], [2.528, 7.404, 7.092], [5.175, 7.125, 1.44], [1.871, 9.867, 8.726], [9.324, 4.29, 6.11], [0.316, 3.636, 5.032], [10.534, 10.956, 9.06]]}}, "structure_relaxed_by_dft": {"cubic_cell_side_angstrom": 11.531, "positions_angstrom": {"B": [[1.286, 1.124, 4.764], [0.892, 5.51, 2.94], [6.573, 10.81, 5.741], [9.49, 9.675, 2.61], [0.345, 3.538, 9.891], [5.975, 6.382, 3.972], [8.269, 10.697, 7.532]], "K": [[10.557, 4.038, 1.299], [3.737, 10.049, 5.014], [6.25, 1.855, 7.586]], "O": [[0.591, 11.493, 4.982], [2.014, 6.364, 10.772], [1.727, 8.82, 10.003], [1.465, 6.39, 7.877], [0.78, 4.193, 3.534], [4.088, 5.218, 9.619], [6.72, 9.58, 10.95], [7.875, 11.016, 6.282], [6.583, 7.222, 0.639], [7.086, 7.472, 9.507], [9.591, 10.719, 7.85], [8.279, 9.125, 2.895], [3.027, 4.385, 7.295], [10.305, 9.861, 10.292], [8.837, 8.439, 5.436], [3.101, 3.899, 0.057], [10.18, 10.255, 3.647], [2.358, 1.129, 3.885], [0.908, 2.771, 10.874], [10.059, 9.633, 1.377], [1.05, 3.855, 8.776], [1.214, 5.689, 1.711], [5.241, 6.318, 2.836], [6.528, 9.678, 4.861], [11.421, 7.804, 0.02], [4.224, 6.25, 0.504], [1.031, 9.106, 4.006], [9.397, 2.056, 0.481], [9.35, 7.548, 7.895], [9.58, 5.924, 5.857], [5.532, 0.009, 5.99], [7.309, 10.371, 8.48], [8.452, 5.325, 9.125], [5.668, 5.559, 5.027], [0.415, 6.509, 3.844], [3.266, 10.769, 2.307], [0.625, 4.641, 6.2], [2.288, 1.623, 1.292], [0.752, 11.254, 2.397], [10.15, 3.56, 4.935], [3.812, 10.47, 11.397], [2.241, 8.599, 0.943], [4.001, 6.816, 7.488], [7.942, 0.339, 10.553], [0.536, 10.694, 8.55], [3.085, 10.9, 8.954], [8.446, 2.664, 9.514], [7.029, 7.221, 4.07], [0.898, 2.256, 5.375], [10.357, 0.891, 9.721], [7.686, 4.134, 5.988], [3.304, 1.474, 10.488], [7.154, 6.522, 7.082], [4.684, 8.646, 1.698], [8.869, 7.93, 11.303], [2.315, 8.949, 7.493], [11.3, 7.904, 6.006], [5.467, 0.135, 9.796], [10.605, 4.035, 10.033], [2.298, 7.378, 5.507], [5.555, 4.578, 7.483], [9.782, 3.795, 7.513]], "Si": [[3.487, 9.602, 1.182], [1.472, 7.815, 11.265], [3.907, 11.528, 10.186], [6.878, 10.857, 9.962], [7.299, 8.066, 11.004], [1.472, 4.786, 7.545], [10.182, 8.832, 11.512], [2.196, 0.472, 2.401], [3.299, 5.413, 11.045], [9.077, 1.517, 10.605], [9.301, 3.949, 9.056], [7.674, 8.67, 4.345], [4.181, 5.267, 8.02], [6.529, 5.225, 6.351], [9.772, 7.468, 6.306], [2.409, 2.453, 11.431], [0.85, 7.689, 4.798], [0.229, 10.492, 3.744], [8.034, 6.736, 8.44], [2.513, 7.393, 7.122], [5.182, 7.116, 1.431], [1.877, 9.839, 8.783], [9.31, 4.35, 6.065], [0.261, 3.676, 4.954], [10.57, 10.942, 9.119]]}}, "run_times": ["melt and quench on the learned potential PET-MAD-S 1.6 (with VASP's single points, to correct its pressure), 6 runs (97 to 103 atoms): 3,083 to 6,621 s each on 4 vCPUs (AMD EPYC, Intel Xeon).", "r²SCAN+rVV10 relaxation in VASP, 6 runs (97 to 103 atoms): 644 to 1,816 s each on 16 vCPUs (AMD EPYC, Intel Xeon).", "r²SCAN response to a field in VASP, 4 runs (99 to 103 atoms): 1,399 to 2,170 s each on 16 vCPUs (AMD EPYC).", "r²SCAN response to a field in VASP (again, by damped steps, as the Born charges had missed their sum rule), 3 runs (99 to 103 atoms): 1,610 to 2,695 s each on 16 vCPUs (AMD EPYC, Intel Xeon).", "r²SCAN+rVV10 force constants in VASP, 4 runs (99 to 103 atoms): 565 to 965 s each on 16 vCPUs (AMD EPYC, Intel Xeon).", "r²SCAN+rVV10 elastic constants in VASP, 6 runs (97 to 103 atoms): 777 to 1,442 s each on 16 vCPUs (AMD EPYC, Intel Xeon).", "HSE06 levels in VASP, 4 runs (99 to 103 atoms): 167 to 363 s each on 16 vCPUs (AMD EPYC, Intel Xeon).", "r²SCAN optical spectrum in VASP, 4 runs (99 to 103 atoms): 369 to 1,065 s each on 16 vCPUs (AMD EPYC, Intel Xeon)."]}